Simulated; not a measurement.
{"material": "VPd₂ on α-Ga₂O₃(0001)", "family": "contacts to zinc oxide and gallium oxide", "design": {"semiconductor": "alpha-Ga2O3", "face": "(0001)", "contact": "VPd2"}, "name": "VPd₂ on α-Ga₂O₃(0001)", "semiconductor": "alpha-Ga2O3", "semiconductor_face": "(0001)", "contact": "VPd2", "contact_structure": "relaxed from COD 1523676", "contact_space_group": "Immm", "spin": "none, so any magnetic order is left out", "terminating_element": null, "segregated_element": null, "method": "Periodic cells of alternating semiconductor and contact, each with two interfaces and its own orientation of the contact, which takes the strain. The learned potential PET-MAD chose each cell's endings and arrangement. Our DFT code then relaxed all but the semiconductor's middle in r²SCAN (PAW, 480 eV). A barrier joins r²SCAN's Fermi level to the bulk's HSE06 band edges through the electrostatic potential in that middle, with spin–orbit coupling in the valence edge. It and the interface energy are means of the cell's two interfaces. The interface energy is against the bulk semiconductor and the strained contact, whose strain energy is the learned potential's, at the chemical potentials given, which are in the middle of any range that is left free, and against the pure element for any added atoms. That with no reservoir has each cell at the potentials that favour it least, of those that the two crystals allow. A relaxation has settled once its forces are under 0.12 eV/Å and the next step promises under 0.03 eV, or once they are under 0.35 eV/Å and two steps have gained under 0.03 eV.", "check_against_measurements": {"summary": "This method failed its comparison with measurements on such contacts. Against published electron barriers of 28 contacts on ZnO and β-Ga₂O₃, it was 0.57 eV off (root mean square), and 0.28 eV too low on average. The difference between two contacts was 0.75 eV off, which is worse than the 0.25 eV of predicting none, as it makes barriers vary with the metal far more than measured ones do. Compounds and interface energies are unchecked. That comparison came before the search was made to favour stoichiometric faces, and a rerun of most of its cases was still worse than predicting none. The calculated gaps of ZnO and β-Ga₂O₃ are only 2.50 and 4.19 eV, against a measured 3.35 (as quoted in Allen's thesis, University of Canterbury, 2008) and 4.88 (as quoted by Mock et al., Physical Review B 96, 245205, 2017), so hole barriers are probably too low. So these values are this method's, and aren't known to be a real contact's.", "properties": {}}, "notes": ["every interface is clean and at 0 K; the search lets the outer 3 to 4 Å of each crystal mix, which for a reactive metal can take up most or all of the contact, as that may be only 11 Å thick", "the search is short and can miss the lowest arrangement, and the barriers have no image lowering or band bending", "the k-mesh is shifted to leave out the zone's centre, so states at a band's very edge aren't sampled; a negative barrier means that the Fermi level lies in the band, and its size is rough", "VASP supplied the band edges' small steps from the k-mesh to the true extrema, and the spin–orbit shift", "in choosing the cells, any more or less O than a stoichiometric face has was priced at whichever end of the semiconductor's range of chemical potentials favours it least"], "caution": "Some of these results are doubtful; see the notes after them.", "electron_barrier_eV": 0.62, "hole_barrier_eV": 4.0, "hse06_band_gap_eV": 4.62, "interface_energy_J_per_m2": 1.36, "interface_energy_with_no_reservoir_J_per_m2": 1.58, "values_are": "means over the cells", "cells_without_a_result": 0, "barrier_standard_error_eV": 0.16, "barrier_standard_error_is": "from the 0.27 eV by which such a contact's cells usually scatter", "chemical_potentials_against_the_elements_eV": {"Ga": -2.59, "O": -1.72, "V": -0.42, "Pd": -0.21}, "cells": [{"contact_face": "(112)", "contact_strains_percent": [5.2, -6.1], "area_angstrom2": 64.5, "formula": "Ga60O90Pd38V21", "electron_barrier_eV": 0.54, "hole_barrier_eV": 4.08, "interface_energy_J_per_m2": 1.48, "rough_electron_barriers_at_the_semiconductors_upper_and_lower_faces_from_the_field_in_its_middle_eV": [0.63, 0.45], "k_mesh": [6, 2, 1], "largest_force_eV_per_angstrom": 0.078, "relaxation_settled": true, "thickest_mixed_layer_angstrom": 1.1, "contact_atoms": 59, "contact_atoms_over_3.6_angstrom_from_the_semiconductors": 34, "structure_from_the_learned_potential": {"lattice_angstrom": [[4.984, 0.0, 0.0], [-2.492, 12.95, 0.0], [2.329, -2.106, 36.419]], "species": ["Pd", "Pd", "Pd", "V", "V", "V", "Pd", "Pd", "Pd", "Pd", "Pd", "Pd", "Ga", "V", "Ga", "V", "V", "V", "Ga", "O", "O", "O", "O", "O", "O", "O", "O", "O", "Ga", "Ga", "Ga", "Ga", "Ga", "Ga", "O", "O", "O", "O", "O", "O", "O", "O", "O", "Ga", "Ga", "Ga", "Ga", "Ga", "Ga", "O", "O", "O", "O", "O", "O", "O", "O", "O", "Ga", "Ga", "Ga", "Ga", "Ga", "Ga", "O", "O", "O", "O", "O", "O", "O", "O", "O", "Ga", "Ga", "Ga", "Ga", "Ga", "Ga", "O", "O", "O", "O", "O", "O", "O", "O", "O", "Ga", "Ga", "Ga", "Ga", "Ga", "Ga", "O", "O", "O", "O", "O", "O", "O", "O", "O", "Ga", "Ga", "Ga", "Ga", "Ga", "Ga", "O", "O", "O", "O", "O", "O", "O", "O", "O", "Ga", "Ga", "Ga", "Ga", "Ga", "Ga", "O", "O", "O", "O", "O", "O", "O", "O", "O", "Ga", "Ga", "Ga", "Ga", "Ga", "Ga", "O", "O", "O", "O", "O", "O", "O", "O", "O", "Ga", "Ga", "Ga", "Ga", "Ga", "Ga", "O", "O", "O", "O", "O", "O", "O", "O", "O", "Ga", "V", "Ga", "V", "Ga", "Pd", "Pd", "Pd", "Pd", "Pd", "Pd", "Pd", "Pd", "V", "V", "V", "Pd", "Pd", "Pd", "Pd", "Pd", "Pd", "V", "V", "V", "Pd", "Pd", "Pd", "Pd", "Pd", "Pd", "V", "V", "V", "Pd", "Pd", "Pd", "Pd", "Pd", "Pd", "V", "V", "V", "Pd", "Pd", "Pd"], "cartesian_positions_angstrom": [[1.963, 9.856, -13.573], [-0.1, 1.243, -13.616], [0.326, 5.716, -13.401], [3.934, 3.558, -13.257], [-0.964, 7.861, -13.046], [0.875, 12.088, -13.135], [2.481, 1.646, -12.369], [2.892, 5.715, -12.06], [-0.41, 10.002, -12.115], [1.334, 7.928, -11.888], [-1.516, 12.371, -11.778], [1.004, 3.723, -11.629], [3.849, 0.314, -10.96], [0.202, 5.876, -10.648], [3.637, 3.53, -10.72], [1.731, 10.43, -10.644], [1.153, 1.695, -10.201], [-0.163, 11.364, -9.822], [2.514, 7.255, -9.844], [4.476, 1.25, -9.398], [-0.732, 7.124, -9.121], [4.051, 4.546, -9.155], [1.448, 5.78, -9.028], [1.699, 8.863, -9.074], [1.639, 11.423, -8.946], [1.836, 0.156, -8.934], [2.04, 2.668, -8.943], [-0.963, 10.04, -8.952], [2.454, 4.373, -8.124], [0.024, 8.602, -8.145], [-2.446, 12.891, -8.056], [-0.035, 5.753, -7.66], [2.476, 10.024, -7.605], [2.477, 1.442, -7.47], [0.954, 4.31, -6.825], [0.75, 7.305, -6.798], [3.243, 5.638, -6.789], [3.492, 0.018, -6.755], [-1.527, 8.599, -6.784], [-1.732, 11.602, -6.756], [0.735, 1.318, -6.751], [3.277, 3.01, -6.744], [0.756, 9.929, -6.744], [2.476, 7.191, -5.903], [0.005, 11.487, -5.9], [0.006, 2.9, -5.898], [2.506, 4.316, -5.296], [-0.009, 8.624, -5.307], [4.983, 0.007, -5.252], [-0.743, 4.196, -4.516], [1.728, 5.877, -4.53], [-0.981, 7.181, -4.52], [1.734, 8.5, -4.515], [-0.764, 10.199, -4.513], [1.511, 11.507, -4.512], [-0.743, 12.826, -4.526], [4.224, 1.576, -4.5], [1.517, 2.873, -4.53], [0.0, 5.755, -3.657], [2.492, 10.072, -3.657], [2.492, 1.439, -3.657], [2.492, 7.194, -3.064], [0.0, 11.511, -3.064], [0.0, 2.878, -3.064], [3.249, 8.761, -2.24], [0.757, 7.066, -2.24], [3.471, 5.755, -2.24], [3.249, 0.128, -2.24], [-1.736, 11.382, -2.24], [0.979, 10.072, -2.24], [0.757, 4.445, -2.24], [3.249, 2.75, -2.24], [0.979, 1.439, -2.24], [0.0, 8.633, -1.417], [0.0, 0.0, -1.417], [2.492, 4.316, -1.417], [0.0, 5.755, -0.823], [2.492, 10.072, -0.823], [2.492, 1.439, -0.823], [1.736, 5.627, 0.0], [-0.757, 7.322, 0.0], [1.513, 8.633, 0.0], [-0.757, 9.944, 0.0], [1.736, 11.639, 0.0], [-0.979, 12.95, 0.0], [4.228, 1.311, 0.0], [1.736, 3.006, 0.0], [4.005, 4.316, 0.0], [2.492, 7.194, 0.823], [0.0, 11.511, 0.823], [0.0, 2.878, 0.823], [0.0, 8.633, 1.417], [2.492, 12.95, 1.417], [2.492, 4.316, 1.417], [0.757, 10.2, 2.24], [3.249, 8.505, 2.24], [0.979, 7.194, 2.24], [0.757, 1.567, 2.24], [0.757, 12.821, 2.24], [-1.513, 11.511, 2.24], [3.249, 5.884, 2.24], [0.757, 4.188, 2.24], [3.471, 2.878, 2.24], [2.492, 10.072, 3.064], [2.492, 1.439, 3.064], [0.0, 5.755, 3.064], [2.492, 7.194, 3.657], [0.0, 11.511, 3.657], [0.0, 2.878, 3.657], [-0.755, 7.077, 4.518], [1.746, 8.749, 4.529], [-0.976, 10.076, 4.517], [1.731, 11.375, 4.513], [1.734, 0.122, 4.504], [4.005, 1.442, 4.503], [1.722, 2.751, 4.502], [-0.752, 4.451, 4.502], [1.516, 5.764, 4.517], [0.006, 8.646, 5.31], [2.489, 12.947, 5.308], [2.493, 4.31, 5.277], [2.501, 10.084, 5.906], [2.488, 1.422, 5.883], [-0.008, 5.766, 5.876], [3.224, 3.002, 6.714], [0.761, 1.299, 6.74], [3.258, 5.643, 6.76], [0.77, 9.941, 6.774], [-1.73, 11.639, 6.77], [3.473, 0.009, 6.759], [-1.508, 8.646, 6.794], [0.954, 4.333, 6.772], [0.744, 7.308, 6.814], [-0.025, 2.838, 7.512], [2.503, 7.204, 7.544], [0.004, 11.533, 7.556], [2.449, 4.27, 8.091], [0.022, 8.675, 8.159], [4.99, 0.023, 8.174], [-0.821, 4.19, 8.893], [1.535, 11.52, 8.994], [4.211, 1.594, 8.982], [-0.723, 10.215, 9.029], [1.831, 5.922, 9.019], [1.466, 2.896, 9.016], [1.751, 8.518, 9.074], [-0.782, 12.867, 9.055], [-0.94, 7.235, 9.101], [0.047, 5.721, 9.414], [2.532, 10.117, 9.831], [2.486, 1.479, 9.914], [-0.101, 2.956, 10.33], [0.072, 11.567, 10.384], [2.458, 7.3, 10.464], [0.512, 4.672, 11.023], [3.205, 2.789, 11.175], [3.193, 0.176, 11.201], [0.741, 7.242, 11.502], [-1.643, 11.319, 11.289], [1.06, 10.17, 11.282], [3.256, 8.8, 11.367], [0.817, 1.817, 11.546], [3.247, 6.013, 11.617], [-0.008, 8.899, 12.221], [-0.148, 5.782, 12.239], [4.46, 0.789, 12.464], [2.623, 10.372, 12.699], [2.139, 2.789, 12.734], [-0.755, 12.564, 13.243], [2.338, 5.185, 13.581], [0.0, 3.678, 13.987], [1.631, 7.987, 14.022], [1.766, 11.965, 14.215], [-0.211, 10.025, 14.461], [3.284, 1.555, 14.621], [-0.395, 6.231, 14.749], [3.471, 8.188, 15.587], [2.409, 3.732, 15.563], [-0.744, 12.38, 15.626], [0.855, 1.781, 15.929], [2.624, 10.439, 16.158], [1.98, 6.166, 16.104], [1.59, 12.83, 16.826], [0.81, 8.492, 16.704], [-0.111, 4.194, 16.685], [0.056, 10.762, 17.445], [-0.767, 6.467, 17.526], [3.268, 2.144, 17.484], [-0.828, 13.114, 18.06], [3.404, 8.8, 18.11], [2.462, 4.46, 18.067], [2.4, 11.177, 18.855], [1.594, 6.864, 18.786], [0.645, 2.518, 18.734], [0.795, 9.148, 19.36], [-0.151, 4.828, 19.255], [3.987, 0.559, 19.418], [-0.008, 11.442, 20.066], [-0.813, 7.12, 20.086], [3.215, 2.884, 20.117], [3.226, 9.461, 20.806], [2.021, 5.156, 20.795], [1.4, 0.811, 20.711], [1.628, 7.466, 21.475], [0.606, 3.065, 21.403], [2.335, 11.777, 21.462], [0.823, 9.745, 21.986], [-0.507, 5.201, 21.881], [3.886, 1.195, 22.046]]}, "structure_relaxed_in_r2scan": {"lattice_angstrom": [[4.984, 0.0, 0.0], [-2.492, 12.95, 0.0], [2.296, -2.108, 36.323]], "species": ["Pd", "Pd", "Pd", "V", "V", "V", "Pd", "Pd", "Pd", "Pd", "Pd", "Pd", "Ga", "V", "Ga", "V", "V", "V", "Ga", "O", "O", "O", "O", "O", "O", "O", "O", "O", "Ga", "Ga", "Ga", "Ga", "Ga", "Ga", "O", "O", "O", "O", "O", "O", "O", "O", "O", "Ga", "Ga", "Ga", "Ga", "Ga", "Ga", "O", "O", "O", "O", "O", "O", "O", "O", "O", "Ga", "Ga", "Ga", "Ga", "Ga", "Ga", "O", "O", "O", "O", "O", "O", "O", "O", "O", "Ga", "Ga", "Ga", "Ga", "Ga", "Ga", "O", "O", "O", "O", "O", "O", "O", "O", "O", "Ga", "Ga", "Ga", "Ga", "Ga", "Ga", "O", "O", "O", "O", "O", "O", "O", "O", "O", "Ga", "Ga", "Ga", "Ga", "Ga", "Ga", "O", "O", "O", "O", "O", "O", "O", "O", "O", "Ga", "Ga", "Ga", "Ga", "Ga", "Ga", "O", "O", "O", "O", "O", "O", "O", "O", "O", "Ga", "Ga", "Ga", "Ga", "Ga", "Ga", "O", "O", "O", "O", "O", "O", "O", "O", "O", "Ga", "Ga", "Ga", "Ga", "Ga", "Ga", "O", "O", "O", "O", "O", "O", "O", "O", "O", "Ga", "V", "Ga", "V", "Ga", "Pd", "Pd", "Pd", "Pd", "Pd", "Pd", "Pd", "Pd", "V", "V", "V", "Pd", "Pd", "Pd", "Pd", "Pd", "Pd", "V", "V", "V", "Pd", "Pd", "Pd", "Pd", "Pd", "Pd", "V", "V", "V", "Pd", "Pd", "Pd", "Pd", "Pd", "Pd", "V", "V", "V", "Pd", "Pd", "Pd"], "cartesian_positions_angstrom": [[1.977, 9.885, -13.557], [-0.076, 1.285, -13.595], [0.392, 5.77, -13.354], [3.944, 3.643, -13.228], [-0.962, 7.945, -13.051], [0.892, 12.125, -13.145], [2.5, 1.667, -12.353], [2.95, 5.789, -12.012], [-0.363, 10.077, -12.098], [1.353, 7.983, -11.842], [-1.54, 12.408, -11.755], [1.078, 3.766, -11.602], [3.842, 0.329, -10.918], [0.246, 5.953, -10.663], [3.729, 3.574, -10.688], [1.748, 10.484, -10.606], [1.158, 1.699, -10.213], [-0.182, 11.395, -9.806], [2.534, 7.265, -9.833], [4.484, 1.243, -9.346], [-0.73, 7.128, -9.065], [4.041, 4.528, -9.063], [1.441, 5.769, -9.013], [1.725, 8.849, -9.007], [1.676, 11.388, -8.876], [1.832, 0.148, -8.879], [1.995, 2.663, -8.889], [-0.919, 10.055, -8.875], [2.424, 4.353, -8.109], [0.043, 8.603, -8.117], [-2.438, 12.888, -8.04], [-0.06, 5.74, -7.678], [2.493, 10.026, -7.59], [2.474, 1.435, -7.477], [0.947, 4.314, -6.779], [0.741, 7.292, -6.758], [3.234, 5.631, -6.742], [3.494, 0.024, -6.711], [-1.523, 8.606, -6.722], [-1.732, 11.607, -6.694], [0.745, 1.312, -6.688], [3.261, 2.994, -6.686], [0.776, 9.924, -6.676], [2.47, 7.186, -5.903], [0.014, 11.49, -5.898], [0.001, 2.897, -5.895], [2.502, 4.318, -5.302], [-0.01, 8.624, -5.305], [4.989, 0.006, -5.259], [-0.756, 4.193, -4.477], [1.731, 5.875, -4.492], [-0.979, 7.188, -4.478], [1.729, 8.492, -4.472], [-0.76, 10.197, -4.473], [1.513, 11.517, -4.47], [-0.747, 12.822, -4.482], [4.23, 1.568, -4.458], [1.514, 2.882, -4.488], [0.0, 5.755, -3.657], [2.492, 10.072, -3.657], [2.492, 1.439, -3.657], [2.492, 7.194, -3.064], [0.0, 11.511, -3.064], [0.0, 2.878, -3.064], [3.249, 8.761, -2.24], [0.757, 7.066, -2.24], [3.471, 5.755, -2.24], [3.249, 0.128, -2.24], [-1.736, 11.382, -2.24], [0.979, 10.072, -2.24], [0.757, 4.445, -2.24], [3.249, 2.75, -2.24], [0.979, 1.439, -2.24], [0.0, 8.633, -1.417], [0.0, 0.0, -1.417], [2.492, 4.316, -1.417], [0.0, 5.755, -0.823], [2.492, 10.072, -0.823], [2.492, 1.439, -0.823], [1.736, 5.627, 0.0], [-0.757, 7.322, 0.0], [1.513, 8.633, 0.0], [-0.757, 9.944, 0.0], [1.736, 11.639, 0.0], [-0.979, 12.95, 0.0], [4.228, 1.311, 0.0], [1.736, 3.006, 0.0], [4.005, 4.316, 0.0], [2.492, 7.194, 0.823], [0.0, 11.511, 0.823], [0.0, 2.878, 0.823], [0.0, 8.633, 1.417], [2.492, 12.95, 1.417], [2.492, 4.316, 1.417], [0.757, 10.2, 2.24], [3.249, 8.505, 2.24], [0.979, 7.194, 2.24], [0.757, 1.567, 2.24], [0.757, 12.821, 2.24], [-1.513, 11.511, 2.24], [3.249, 5.884, 2.24], [0.757, 4.188, 2.24], [3.471, 2.878, 2.24], [2.492, 10.072, 3.064], [2.492, 1.439, 3.064], [0.0, 5.755, 3.064], [2.492, 7.194, 3.657], [0.0, 11.511, 3.657], [0.0, 2.878, 3.657], [-0.752, 7.077, 4.482], [1.739, 8.755, 4.488], [-0.976, 10.07, 4.481], [1.736, 11.381, 4.478], [1.731, 0.127, 4.473], [4.004, 1.435, 4.47], [1.728, 2.755, 4.468], [-0.762, 4.452, 4.468], [1.513, 5.759, 4.479], [0.006, 8.644, 5.314], [2.489, 12.947, 5.319], [2.489, 4.314, 5.287], [2.502, 10.083, 5.906], [2.485, 1.426, 5.887], [-0.01, 5.768, 5.875], [3.227, 3.009, 6.678], [0.751, 1.306, 6.698], [3.245, 5.649, 6.705], [0.767, 9.94, 6.723], [-1.728, 11.644, 6.718], [3.462, 0.0, 6.716], [-1.508, 8.638, 6.741], [0.955, 4.329, 6.718], [0.754, 7.317, 6.754], [-0.027, 2.842, 7.515], [2.505, 7.206, 7.546], [-0.004, 11.528, 7.558], [2.44, 4.276, 8.093], [0.03, 8.672, 8.15], [4.97, 0.029, 8.184], [-0.818, 4.207, 8.844], [1.529, 11.51, 8.941], [4.177, 1.603, 8.932], [-0.728, 10.214, 8.952], [1.81, 5.916, 8.963], [1.448, 2.894, 8.951], [1.76, 8.512, 9.014], [-0.788, 12.869, 8.995], [-0.946, 7.213, 9.017], [0.043, 5.724, 9.456], [2.546, 10.114, 9.843], [2.437, 1.482, 9.924], [-0.127, 2.956, 10.322], [0.072, 11.565, 10.373], [2.462, 7.307, 10.459], [0.497, 4.65, 10.995], [3.171, 2.817, 11.115], [3.204, 0.179, 11.14], [0.746, 7.224, 11.415], [-1.634, 11.313, 11.209], [1.08, 10.176, 11.231], [3.291, 8.802, 11.269], [0.827, 1.762, 11.435], [3.26, 5.992, 11.554], [0.02, 8.902, 12.169], [-0.143, 5.788, 12.234], [4.501, 0.696, 12.41], [2.684, 10.414, 12.714], [2.17, 2.787, 12.717], [-0.787, 12.598, 13.323], [2.372, 5.207, 13.537], [0.086, 3.632, 13.949], [1.61, 8.022, 14.036], [1.698, 11.968, 14.218], [-0.254, 9.977, 14.406], [3.387, 1.578, 14.59], [-0.347, 6.186, 14.723], [3.514, 8.137, 15.544], [2.418, 3.734, 15.496], [-0.751, 12.336, 15.638], [0.918, 1.76, 15.911], [2.614, 10.411, 16.091], [2.005, 6.147, 16.074], [1.609, 12.833, 16.805], [0.827, 8.468, 16.692], [-0.095, 4.16, 16.643], [0.059, 10.746, 17.399], [-0.746, 6.433, 17.497], [3.297, 2.133, 17.442], [-0.817, 13.102, 18.026], [3.411, 8.783, 18.047], [2.465, 4.448, 18.004], [2.388, 11.154, 18.783], [1.617, 6.865, 18.75], [0.658, 2.501, 18.699], [0.766, 9.151, 19.31], [-0.147, 4.824, 19.197], [3.992, 0.539, 19.386], [-0.025, 11.441, 20.008], [-0.814, 7.102, 20.026], [3.228, 2.888, 20.068], [3.231, 9.455, 20.736], [2.015, 5.154, 20.71], [1.395, 0.816, 20.674], [1.641, 7.439, 21.448], [0.672, 3.099, 21.372], [2.321, 11.794, 21.37], [0.821, 9.754, 21.922], [-0.508, 5.2, 21.815], [3.892, 1.212, 21.99]]}}, {"contact_face": "(112)", "contact_strains_percent": [5.2, -6.1], "area_angstrom2": 64.5, "formula": "Ga60O91Pd36V22", "electron_barrier_eV": 0.76, "hole_barrier_eV": 3.86, "interface_energy_J_per_m2": 1.24, "rough_electron_barriers_at_the_semiconductors_upper_and_lower_faces_from_the_field_in_its_middle_eV": [0.63, 0.89], "k_mesh": [6, 2, 1], "largest_force_eV_per_angstrom": 0.098, "relaxation_settled": true, "thickest_mixed_layer_angstrom": 0.6, "contact_atoms": 58, "contact_atoms_over_3.6_angstrom_from_the_semiconductors": 32, "structure_from_the_learned_potential": {"lattice_angstrom": [[4.984, 0.0, 0.0], [-2.492, 12.95, 0.0], [-0.788, -5.191, 36.288]], "species": ["Pd", "Pd", "Pd", "V", "V", "V", "Pd", "Pd", "Pd", "Pd", "Pd", "Pd", "O", "V", "Ga", "V", "V", "Ga", "Ga", "O", "O", "O", "O", "O", "O", "O", "O", "O", "Ga", "Ga", "Ga", "Ga", "Ga", "Ga", "O", "O", "O", "O", "O", "O", "O", "O", "O", "Ga", "Ga", "Ga", "Ga", "Ga", "Ga", "O", "O", "O", "O", "O", "O", "O", "O", "O", "Ga", "Ga", "Ga", "Ga", "Ga", "Ga", "O", "O", "O", "O", "O", "O", "O", "O", "O", "Ga", "Ga", "Ga", "Ga", "Ga", "Ga", "O", "O", "O", "O", "O", "O", "O", "O", "O", "Ga", "Ga", "Ga", "Ga", "Ga", "Ga", "O", "O", "O", "O", "O", "O", "O", "O", "O", "Ga", "Ga", "Ga", "Ga", "Ga", "Ga", "O", "O", "O", "O", "O", "O", "O", "O", "O", "Ga", "Ga", "Ga", "Ga", "Ga", "Ga", "O", "O", "O", "O", "O", "O", "O", "O", "O", "Ga", "Ga", "Ga", "Ga", "Ga", "Ga", "O", "O", "O", "O", "O", "O", "O", "O", "O", "Ga", "Ga", "Ga", "Ga", "Ga", "Ga", "O", "O", "O", "O", "O", "O", "O", "O", "Ga", "O", "Ga", "V", "V", "Ga", "V", "V", "Pd", "Pd", "Pd", "Pd", "Pd", "Pd", "V", "V", "V", "Pd", "Pd", "Pd", "Pd", "Pd", "Pd", "V", "V", "V", "Pd", "Pd", "Pd", "Pd", "Pd", "Pd", "V", "V", "V", "Pd", "Pd", "Pd", "Pd", "Pd", "Pd", "V", "V", "V", "Pd", "Pd", "Pd"], "cartesian_positions_angstrom": [[1.616, 9.759, -13.619], [-0.02, 1.151, -13.647], [0.71, 5.464, -13.661], [2.451, 7.471, -13.192], [1.622, 3.249, -13.228], [-1.609, 11.76, -12.981], [2.362, 0.989, -12.301], [-1.062, 9.285, -12.142], [3.019, 5.379, -12.038], [0.647, 11.46, -11.862], [4.296, 3.036, -11.822], [0.419, 7.15, -11.644], [-2.193, 11.835, -11.132], [4.561, 0.619, -10.996], [1.764, 2.845, -10.736], [2.367, 10.057, -10.447], [0.131, 4.957, -10.442], [2.577, 7.013, -10.066], [-0.016, 11.527, -9.589], [4.176, 1.008, -9.387], [1.629, 8.678, -9.373], [1.549, 5.638, -9.104], [-0.798, 7.094, -9.047], [-0.755, 4.475, -9.025], [-1.054, 10.039, -9.011], [1.97, 2.73, -8.936], [1.733, 11.228, -8.824], [1.7, 0.037, -8.838], [-0.018, 8.6, -8.237], [2.506, 4.294, -8.075], [2.509, 12.862, -8.03], [2.426, 1.411, -7.638], [-0.004, 5.789, -7.64], [2.507, 10.069, -7.44], [0.786, 7.332, -6.85], [3.468, 0.014, -6.768], [0.722, 9.902, -6.779], [-1.538, 8.595, -6.785], [3.261, 2.962, -6.75], [3.262, 5.613, -6.771], [0.967, 4.341, -6.768], [0.727, 1.314, -6.742], [-1.735, 11.608, -6.642], [2.485, 7.165, -5.913], [0.019, 11.513, -5.873], [-0.004, 2.894, -5.922], [2.491, 4.302, -5.289], [-0.0, 8.624, -5.325], [4.992, 0.028, -5.253], [-0.754, 4.192, -4.508], [1.732, 5.889, -4.52], [-0.969, 7.184, -4.532], [1.741, 8.506, -4.528], [-0.755, 10.188, -4.504], [1.51, 11.508, -4.512], [-0.743, 12.824, -4.494], [4.222, 1.575, -4.487], [1.507, 2.871, -4.51], [0.0, 5.755, -3.657], [2.492, 10.072, -3.657], [2.492, 1.439, -3.657], [2.492, 7.194, -3.064], [0.0, 11.511, -3.064], [0.0, 2.878, -3.064], [3.249, 8.761, -2.24], [0.757, 7.066, -2.24], [3.471, 5.755, -2.24], [3.249, 0.128, -2.24], [-1.736, 11.382, -2.24], [0.979, 10.072, -2.24], [0.757, 4.445, -2.24], [3.249, 2.75, -2.24], [0.979, 1.439, -2.24], [0.0, 8.633, -1.417], [0.0, 0.0, -1.417], [2.492, 4.316, -1.417], [0.0, 5.755, -0.823], [2.492, 10.072, -0.823], [2.492, 1.439, -0.823], [1.736, 5.627, 0.0], [-0.757, 7.322, 0.0], [1.513, 8.633, 0.0], [-0.757, 9.944, 0.0], [1.736, 11.639, 0.0], [-0.979, 12.95, 0.0], [4.228, 1.311, 0.0], [1.736, 3.006, 0.0], [4.005, 4.316, 0.0], [2.492, 7.194, 0.823], [0.0, 11.511, 0.823], [0.0, 2.878, 0.823], [0.0, 8.633, 1.417], [2.492, 12.95, 1.417], [2.492, 4.316, 1.417], [0.757, 10.2, 2.24], [3.249, 8.505, 2.24], [0.979, 7.194, 2.24], [0.757, 1.567, 2.24], [0.757, 12.821, 2.24], [-1.513, 11.511, 2.24], [3.249, 5.884, 2.24], [0.757, 4.188, 2.24], [3.471, 2.878, 2.24], [2.492, 10.072, 3.064], [2.492, 1.439, 3.064], [0.0, 5.755, 3.064], [2.492, 7.194, 3.657], [0.0, 11.511, 3.657], [0.0, 2.878, 3.657], [-0.765, 7.064, 4.494], [1.741, 8.763, 4.504], [-0.982, 10.081, 4.503], [1.732, 11.392, 4.516], [1.743, 0.125, 4.521], [4.012, 1.444, 4.518], [1.731, 2.745, 4.513], [-0.753, 4.438, 4.504], [1.513, 5.756, 4.505], [-0.002, 8.631, 5.269], [2.497, 12.958, 5.318], [2.493, 4.313, 5.302], [2.488, 10.092, 5.89], [2.497, 1.443, 5.905], [-0.002, 5.736, 5.883], [3.253, 5.614, 6.726], [0.732, 7.308, 6.725], [0.751, 9.958, 6.739], [-1.518, 8.642, 6.742], [3.248, 3.004, 6.764], [-1.734, 11.648, 6.779], [0.981, 4.313, 6.771], [0.771, 1.316, 6.786], [3.474, 0.025, 6.794], [2.478, 7.169, 7.474], [0.007, 11.525, 7.546], [-0.003, 2.887, 7.562], [-0.032, 8.632, 8.085], [2.499, 4.287, 8.157], [0.026, 0.052, 8.179], [1.715, 8.519, 8.864], [1.772, 5.865, 8.984], [1.553, 11.535, 8.995], [-1.011, 7.182, 8.992], [-0.769, 4.236, 9.008], [-0.73, 10.243, 9.023], [4.25, 1.624, 9.04], [1.557, 2.872, 9.078], [-0.769, 12.848, 9.114], [2.466, 10.051, 9.637], [0.057, 5.785, 9.808], [2.538, 1.436, 9.957], [2.438, 7.234, 10.27], [0.016, 2.937, 10.375], [0.081, 11.585, 10.422], [0.713, 7.166, 11.001], [3.162, 8.912, 11.053], [3.432, 0.121, 11.166], [0.493, 4.543, 11.197], [1.015, 10.102, 11.229], [3.296, 2.74, 11.375], [0.999, 1.651, 11.46], [-1.471, 11.619, 11.678], [-0.09, 8.604, 11.732], [3.199, 6.393, 11.816], [4.885, 0.343, 12.348], [2.247, 9.43, 12.763], [2.362, 2.428, 12.822], [0.835, 4.597, 12.979], [2.984, 6.934, 13.439], [-1.179, 11.235, 13.422], [2.825, 0.364, 13.979], [3.347, 4.453, 14.041], [-0.402, 8.91, 14.062], [-0.178, 2.259, 14.36], [0.458, 6.481, 14.577], [1.343, 10.93, 14.573], [-2.084, 12.886, 15.178], [2.05, 8.57, 15.366], [1.174, 4.219, 15.478], [2.043, 1.954, 15.924], [2.838, 6.246, 15.996], [-1.279, 10.576, 15.982], [-0.296, 8.182, 16.67], [0.548, 12.534, 16.646], [3.835, 3.856, 16.699], [1.337, 10.217, 17.245], [4.677, 1.577, 17.181], [0.478, 5.914, 17.35], [2.132, 7.923, 17.965], [-2.019, 12.277, 17.88], [1.271, 3.589, 17.963], [-1.027, 9.892, 18.64], [2.32, 1.255, 18.638], [3.097, 5.542, 18.71], [0.614, 11.9, 19.233], [3.923, 3.268, 19.299], [-0.237, 7.572, 19.256], [1.381, 9.585, 19.914], [4.726, 0.993, 19.869], [0.532, 5.272, 19.956], [-1.787, 11.589, 20.555], [1.594, 2.941, 20.616], [2.386, 7.22, 20.666], [2.323, 0.625, 21.282], [3.208, 4.95, 21.432], [-1.007, 9.28, 21.251], [0.644, 11.307, 21.839], [4.01, 2.644, 21.901], [-0.163, 7.023, 21.863]]}, "structure_relaxed_in_r2scan": {"lattice_angstrom": [[4.984, 0.0, 0.0], [-2.492, 12.95, 0.0], [-0.67, -5.189, 36.164]], "species": ["Pd", "Pd", "Pd", "V", "V", "V", "Pd", "Pd", "Pd", "Pd", "Pd", "Pd", "O", "V", "Ga", "V", "V", "Ga", "Ga", "O", "O", "O", "O", "O", "O", "O", "O", "O", "Ga", "Ga", "Ga", "Ga", "Ga", "Ga", "O", "O", "O", "O", "O", "O", "O", "O", "O", "Ga", "Ga", "Ga", "Ga", "Ga", "Ga", "O", "O", "O", "O", "O", "O", "O", "O", "O", "Ga", "Ga", "Ga", "Ga", "Ga", "Ga", "O", "O", "O", "O", "O", "O", "O", "O", "O", "Ga", "Ga", "Ga", "Ga", "Ga", "Ga", "O", "O", "O", "O", "O", "O", "O", "O", "O", "Ga", "Ga", "Ga", "Ga", "Ga", "Ga", "O", "O", "O", "O", "O", "O", "O", "O", "O", "Ga", "Ga", "Ga", "Ga", "Ga", "Ga", "O", "O", "O", "O", "O", "O", "O", "O", "O", "Ga", "Ga", "Ga", "Ga", "Ga", "Ga", "O", "O", "O", "O", "O", "O", "O", "O", "O", "Ga", "Ga", "Ga", "Ga", "Ga", "Ga", "O", "O", "O", "O", "O", "O", "O", "O", "O", "Ga", "Ga", "Ga", "Ga", "Ga", "Ga", "O", "O", "O", "O", "O", "O", "O", "O", "Ga", "O", "Ga", "V", "V", "Ga", "V", "V", "Pd", "Pd", "Pd", "Pd", "Pd", "Pd", "V", "V", "V", "Pd", "Pd", "Pd", "Pd", "Pd", "Pd", "V", "V", "V", "Pd", "Pd", "Pd", "Pd", "Pd", "Pd", "V", "V", "V", "Pd", "Pd", "Pd", "Pd", "Pd", "Pd", "V", "V", "V", "Pd", "Pd", "Pd"], "cartesian_positions_angstrom": [[1.611, 9.758, -13.487], [-0.085, 1.154, -13.588], [0.516, 5.431, -13.513], [2.507, 7.433, -13.141], [1.53, 3.235, -13.226], [-1.63, 11.786, -12.908], [2.364, 1.054, -12.252], [-1.025, 9.293, -12.106], [2.851, 5.328, -11.925], [0.629, 11.528, -11.83], [4.282, 3.075, -11.763], [0.54, 7.247, -11.579], [-2.233, 11.852, -11.064], [4.563, 0.667, -10.939], [1.704, 2.88, -10.694], [2.3, 10.06, -10.444], [0.085, 5.04, -10.442], [2.545, 7.021, -9.968], [-0.017, 11.531, -9.553], [4.172, 1.049, -9.307], [1.659, 8.718, -9.222], [1.524, 5.664, -8.987], [-0.787, 7.101, -9.021], [-0.759, 4.513, -8.973], [-1.062, 10.041, -8.986], [1.926, 2.763, -8.893], [1.722, 11.259, -8.78], [1.695, 0.033, -8.79], [-0.028, 8.608, -8.211], [2.525, 4.308, -8.055], [2.505, 12.866, -7.997], [2.436, 1.418, -7.654], [0.012, 5.784, -7.62], [2.498, 10.055, -7.471], [0.771, 7.338, -6.784], [3.469, 0.027, -6.72], [0.724, 9.908, -6.734], [-1.542, 8.603, -6.744], [3.266, 2.96, -6.721], [3.275, 5.616, -6.713], [0.977, 4.342, -6.697], [0.744, 1.309, -6.701], [-1.743, 11.594, -6.609], [2.484, 7.168, -5.905], [0.017, 11.513, -5.878], [0.003, 2.889, -5.921], [2.492, 4.302, -5.287], [-0.002, 8.626, -5.323], [4.991, 0.024, -5.251], [-0.761, 4.188, -4.471], [1.739, 5.888, -4.482], [-0.972, 7.19, -4.494], [1.733, 8.505, -4.49], [-0.751, 10.187, -4.471], [1.506, 11.511, -4.479], [-0.749, 12.821, -4.464], [4.228, 1.569, -4.456], [1.512, 2.872, -4.476], [0.0, 5.755, -3.657], [2.492, 10.072, -3.657], [2.492, 1.439, -3.657], [2.492, 7.194, -3.064], [0.0, 11.511, -3.064], [0.0, 2.878, -3.064], [3.249, 8.761, -2.24], [0.757, 7.066, -2.24], [3.471, 5.755, -2.24], [3.249, 0.128, -2.24], [-1.736, 11.382, -2.24], [0.979, 10.072, -2.24], [0.757, 4.445, -2.24], [3.249, 2.75, -2.24], [0.979, 1.439, -2.24], [0.0, 8.633, -1.417], [0.0, 0.0, -1.417], [2.492, 4.316, -1.417], [0.0, 5.755, -0.823], [2.492, 10.072, -0.823], [2.492, 1.439, -0.823], [1.736, 5.627, 0.0], [-0.757, 7.322, 0.0], [1.513, 8.633, 0.0], [-0.757, 9.944, 0.0], [1.736, 11.639, 0.0], [-0.979, 12.95, 0.0], [4.228, 1.311, 0.0], [1.736, 3.006, 0.0], [4.005, 4.316, 0.0], [2.492, 7.194, 0.823], [0.0, 11.511, 0.823], [0.0, 2.878, 0.823], [0.0, 8.633, 1.417], [2.492, 12.95, 1.417], [2.492, 4.316, 1.417], [0.757, 10.2, 2.24], [3.249, 8.505, 2.24], [0.979, 7.194, 2.24], [0.757, 1.567, 2.24], [0.757, 12.821, 2.24], [-1.513, 11.511, 2.24], [3.249, 5.884, 2.24], [0.757, 4.188, 2.24], [3.471, 2.878, 2.24], [2.492, 10.072, 3.064], [2.492, 1.439, 3.064], [0.0, 5.755, 3.064], [2.492, 7.194, 3.657], [0.0, 11.511, 3.657], [0.0, 2.878, 3.657], [-0.762, 7.068, 4.465], [1.735, 8.763, 4.479], [-0.986, 10.075, 4.472], [1.734, 11.393, 4.488], [1.738, 0.128, 4.489], [4.009, 1.438, 4.49], [1.734, 2.746, 4.486], [-0.759, 4.439, 4.476], [1.51, 5.75, 4.475], [-0.006, 8.633, 5.277], [2.497, 12.956, 5.324], [2.49, 4.312, 5.308], [2.48, 10.09, 5.891], [2.493, 1.442, 5.908], [-0.007, 5.733, 5.881], [3.242, 5.615, 6.684], [0.731, 7.306, 6.687], [0.735, 9.958, 6.699], [-1.521, 8.634, 6.7], [3.25, 3.008, 6.729], [-1.738, 11.648, 6.733], [0.973, 4.307, 6.729], [0.759, 1.31, 6.746], [3.464, 0.016, 6.753], [2.471, 7.164, 7.471], [-0.006, 11.524, 7.55], [-0.001, 2.883, 7.568], [-0.048, 8.628, 8.089], [2.491, 4.28, 8.158], [0.007, 0.049, 8.183], [1.711, 8.515, 8.807], [1.765, 5.863, 8.941], [1.541, 11.515, 8.931], [-1.02, 7.165, 8.938], [-0.776, 4.241, 8.975], [-0.759, 10.238, 8.971], [4.228, 1.621, 8.986], [1.53, 2.862, 9.009], [-0.783, 12.833, 9.069], [2.436, 10.037, 9.637], [0.061, 5.778, 9.808], [2.516, 1.434, 9.952], [2.447, 7.236, 10.258], [-0.011, 2.931, 10.372], [0.056, 11.568, 10.419], [0.71, 7.178, 10.93], [3.176, 8.902, 11.002], [3.437, 0.103, 11.088], [0.532, 4.526, 11.166], [1.021, 10.088, 11.151], [3.28, 2.722, 11.3], [1.01, 1.627, 11.372], [-1.462, 11.577, 11.683], [-0.091, 8.582, 11.74], [3.194, 6.398, 11.785], [4.881, 0.34, 12.295], [2.273, 9.532, 12.747], [2.366, 2.425, 12.813], [0.814, 4.639, 12.97], [2.956, 6.967, 13.41], [-1.136, 11.297, 13.464], [2.948, 0.414, 13.974], [3.279, 4.441, 14.008], [-0.353, 8.919, 14.039], [-0.074, 2.354, 14.239], [0.416, 6.47, 14.575], [1.349, 10.953, 14.584], [-2.056, 12.95, 15.167], [2.092, 8.582, 15.349], [1.198, 4.271, 15.52], [2.06, 1.988, 15.878], [2.87, 6.271, 15.969], [-1.246, 10.596, 15.933], [-0.261, 8.199, 16.658], [0.55, 12.565, 16.627], [3.852, 3.871, 16.671], [1.376, 10.228, 17.196], [4.722, 1.602, 17.16], [0.494, 5.936, 17.348], [2.171, 7.934, 17.93], [-2.002, 12.29, 17.821], [1.302, 3.592, 17.945], [-0.986, 9.925, 18.595], [2.353, 1.269, 18.616], [3.113, 5.542, 18.689], [0.681, 11.92, 19.201], [3.956, 3.28, 19.252], [-0.214, 7.578, 19.216], [1.431, 9.586, 19.859], [4.791, 1.019, 19.828], [0.545, 5.257, 19.942], [-1.764, 11.622, 20.504], [1.692, 2.973, 20.598], [2.423, 7.204, 20.637], [2.377, 0.639, 21.248], [3.256, 4.97, 21.452], [-1.004, 9.284, 21.173], [0.66, 11.28, 21.772], [4.164, 2.67, 21.839], [-0.104, 7.035, 21.793]]}}, {"contact_face": "(013)", "contact_strains_percent": [6.8, 5.8], "area_angstrom2": 64.5, "formula": "Ga66O99Pd41V23", "electron_barrier_eV": 0.56, "hole_barrier_eV": 4.07, "interface_energy_J_per_m2": 1.36, "rough_electron_barriers_at_the_semiconductors_upper_and_lower_faces_from_the_field_in_its_middle_eV": [0.47, 0.64], "k_mesh": [4, 4, 1], "largest_force_eV_per_angstrom": 0.119, "relaxation_settled": true, "thickest_mixed_layer_angstrom": 2.0, "contact_atoms": 64, "contact_atoms_over_3.6_angstrom_from_the_semiconductors": 42, "structure_from_the_learned_potential": {"lattice_angstrom": [[0.0, 8.633, 0.0], [-7.476, -4.317, 0.0], [2.333, 1.162, 40.515]], "species": ["V", "V", "Pd", "Pd", "Pd", "V", "Pd", "Pd", "Pd", "Ga", "Pd", "Pd", "Pd", "Pd", "Pd", "V", "V", "V", "Ga", "Ga", "V", "O", "O", "O", "O", "O", "O", "O", "O", "O", "Ga", "Ga", "Ga", "Ga", "Ga", "Ga", "O", "O", "O", "O", "O", "O", "O", "O", "O", "Ga", "Ga", "Ga", "Ga", "Ga", "Ga", "O", "O", "O", "O", "O", "O", "O", "O", "O", "Ga", "Ga", "Ga", "Ga", "Ga", "Ga", "O", "O", "O", "O", "O", "O", "O", "O", "O", "Ga", "Ga", "Ga", "Ga", "Ga", "Ga", "O", "O", "O", "O", "O", "O", "O", "O", "O", "Ga", "Ga", "Ga", "Ga", "Ga", "Ga", "O", "O", "O", "O", "O", "O", "O", "O", "O", "Ga", "Ga", "Ga", "Ga", "Ga", "Ga", "O", "O", "O", "O", "O", "O", "O", "O", "O", "Ga", "Ga", "Ga", "Ga", "Ga", "Ga", "O", "O", "O", "O", "O", "O", "O", "O", "O", "Ga", "Ga", "Ga", "Ga", "Ga", "Ga", "O", "O", "O", "O", "O", "O", "O", "O", "O", "Ga", "Ga", "Ga", "Ga", "Ga", "Ga", "O", "O", "O", "O", "O", "O", "O", "O", "O", "Ga", "Ga", "Ga", "Ga", "Ga", "Ga", "O", "O", "O", "O", "O", "O", "O", "O", "Ga", "Ga", "O", "Ga", "V", "V", "V", "Pd", "Pd", "Pd", "Pd", "Pd", "V", "Pd", "Pd", "Pd", "Pd", "Pd", "V", "V", "V", "Pd", "Pd", "Pd", "Pd", "Pd", "V", "V", "V", "Pd", "Pd", "Pd", "Pd", "Pd", "Pd", "V", "V", "V", "Pd", "Pd", "Pd", "Pd", "Pd", "Pd", "V", "V", "V", "Pd", "Pd", "Pd"], "cartesian_positions_angstrom": [[-4.795, 2.899, -15.836], [-0.152, 5.587, -15.829], [-7.469, -1.548, -15.855], [-2.44, 1.377, -15.848], [-4.962, -0.098, -15.77], [-2.491, 4.288, -15.719], [-5.007, 5.738, -15.712], [-2.508, 7.214, -15.715], [-7.457, 4.243, -15.688], [-6.586, 2.751, -13.786], [-6.763, 0.003, -13.719], [-4.132, 1.483, -13.716], [-1.68, 2.894, -13.699], [-4.239, 4.263, -13.644], [-1.625, 5.837, -13.636], [-4.129, -1.6, -13.587], [-6.644, -2.888, -13.624], [-1.692, 0.025, -13.616], [-5.116, 0.146, -11.857], [-2.458, 4.336, -11.77], [-7.476, 4.258, -11.837], [-6.596, -2.815, -11.647], [-1.791, 0.097, -11.657], [-4.199, -1.528, -11.673], [-6.579, 2.799, -11.297], [-4.219, 4.264, -11.17], [-1.731, 5.944, -11.098], [-4.194, 1.553, -11.131], [-1.561, 2.863, -11.112], [-6.786, -0.066, -11.131], [-5.022, -2.855, -10.425], [-2.5, 1.421, -10.354], [-7.482, 1.451, -10.28], [-4.951, 2.889, -9.92], [-2.461, 7.076, -9.736], [-0.074, 2.959, -9.874], [-3.252, 0.017, -9.132], [-5.765, -1.567, -9.129], [-5.784, 4.442, -9.076], [-0.926, 1.389, -9.101], [-0.741, 7.112, -8.987], [-3.515, 5.735, -8.984], [-5.947, 1.472, -8.969], [-3.252, 2.709, -8.922], [-0.782, 4.463, -8.91], [-4.988, -0.004, -8.176], [-7.461, 4.335, -8.134], [-2.512, 4.292, -8.097], [-4.988, -2.891, -7.567], [-2.496, 1.463, -7.511], [-7.468, 1.434, -7.492], [-4.23, -1.31, -6.803], [-6.719, -2.995, -6.781], [-1.528, 0.01, -6.777], [-4.017, 4.31, -6.749], [-4.233, 1.289, -6.761], [-6.486, -0.024, -6.758], [-6.72, 3.02, -6.737], [-1.748, 5.642, -6.736], [-1.72, 3.003, -6.726], [0.01, 2.871, -5.89], [-2.505, -1.428, -5.903], [-4.983, 2.871, -5.897], [-4.988, -0.002, -5.311], [-7.473, -4.326, -5.287], [-2.489, 4.325, -5.276], [-3.248, -0.126, -4.518], [-0.757, 1.562, -4.509], [-3.469, 2.872, -4.51], [-5.735, 4.191, -4.504], [-3.26, 5.892, -4.507], [-5.959, -1.446, -4.512], [-0.747, 4.191, -4.503], [-5.746, 1.567, -4.513], [-0.983, 7.19, -4.506], [-2.492, 1.439, -3.657], [-4.984, -2.878, -3.657], [0.0, 5.755, -3.657], [0.0, 2.878, -3.064], [-2.492, -1.439, -3.064], [-4.984, 2.878, -3.064], [-6.72, 0.128, -2.24], [-1.736, 2.75, -2.24], [-6.498, -2.878, -2.24], [-1.736, 0.128, -2.24], [-4.228, -1.567, -2.24], [-1.513, 5.755, -2.24], [-4.228, 4.445, -2.24], [-6.72, 2.75, -2.24], [-4.005, 1.439, -2.24], [-4.984, 0.0, -1.417], [-7.476, -4.316, -1.417], [-2.492, 4.316, -1.417], [-2.492, 1.439, -0.823], [-4.984, 5.755, -0.823], [-7.476, 1.439, -0.823], [-0.757, 1.311, 0.0], [-5.741, -1.311, 0.0], [-0.979, 4.316, 0.0], [-3.249, 5.627, 0.0], [-0.757, 7.322, 0.0], [-3.471, 0.0, 0.0], [-5.741, 1.311, 0.0], [-3.249, 3.006, 0.0], [-5.963, 4.316, 0.0], [0.0, 2.878, 0.823], [-2.492, -1.439, 0.823], [-4.984, 2.878, 0.823], [-4.984, 0.0, 1.417], [-7.476, -4.316, 1.417], [-2.492, 4.316, 1.417], [-4.228, 1.567, 2.24], [-6.72, -0.128, 2.24], [-4.005, -1.439, 2.24], [-6.72, -2.75, 2.24], [-1.736, -0.128, 2.24], [-6.498, 2.878, 2.24], [-1.736, 5.884, 2.24], [-4.228, 4.188, 2.24], [-1.513, 2.878, 2.24], [-2.492, 1.439, 3.064], [-4.984, -2.878, 3.064], [0.0, 5.755, 3.064], [0.0, 2.878, 3.657], [-2.492, -1.439, 3.657], [-4.984, 2.878, 3.657], [-5.751, -1.564, 4.508], [-3.253, 0.129, 4.517], [-5.957, 1.437, 4.52], [-0.758, 7.066, 4.512], [-5.737, 4.437, 4.499], [-0.985, 1.449, 4.512], [-3.252, 2.745, 4.525], [-0.753, 4.435, 4.517], [-3.467, 5.765, 4.502], [-4.986, -0.007, 5.326], [-7.477, -4.309, 5.281], [-2.493, 4.324, 5.303], [-2.508, 1.432, 5.89], [-4.977, -2.869, 5.879], [0.001, 5.75, 5.895], [-6.704, -3.043, 6.721], [-3.984, 4.337, 6.724], [-1.542, -0.008, 6.755], [-4.263, -1.3, 6.761], [-1.715, 5.608, 6.755], [-6.711, 2.968, 6.776], [-6.515, 0.014, 6.793], [-4.245, 1.318, 6.809], [-1.737, 2.985, 6.808], [-2.522, 7.169, 7.534], [-7.446, -1.482, 7.522], [-4.955, 2.933, 7.52], [-7.486, 4.24, 8.106], [-2.445, 4.316, 8.156], [-5.074, 0.043, 8.205], [-3.277, 5.862, 8.903], [-0.708, 1.53, 8.912], [-5.761, 4.136, 8.965], [-1.056, 7.227, 9.009], [-6.03, -1.449, 8.993], [-3.338, -0.119, 9.034], [-3.548, 2.862, 8.985], [-0.75, 4.202, 9.139], [-5.805, 1.442, 9.31], [-2.444, 1.44, 9.462], [-4.998, 5.722, 9.672], [-0.169, 5.848, 9.989], [-7.48, -1.466, 10.406], [-2.666, -1.466, 10.428], [-5.136, 2.855, 10.476], [-1.894, 2.643, 10.998], [-4.393, -1.678, 11.08], [-6.66, -3.019, 11.168], [-1.884, 0.093, 11.266], [-1.697, 5.745, 11.212], [-4.279, 4.351, 11.262], [-6.823, 2.738, 11.277], [-7.114, -0.349, 12.006], [-2.495, 4.268, 12.053], [-0.166, -0.122, 12.086], [-4.404, 1.65, 12.207], [-5.151, -2.776, 12.376], [-2.637, 1.541, 12.33], [-7.227, -0.286, 13.715], [-4.434, 1.525, 14.118], [-7.047, -2.956, 14.107], [-1.974, 5.723, 14.11], [-6.951, 2.762, 14.104], [-1.966, -0.092, 14.17], [-4.468, -1.312, 14.19], [-2.065, 2.751, 14.283], [-4.498, 4.353, 14.297], [-6.082, 1.256, 16.147], [-1.076, 4.242, 16.216], [-3.642, 2.765, 16.289], [-6.126, -1.574, 16.301], [-3.44, 5.814, 16.258], [-6.247, 4.105, 16.256], [-1.068, 7.064, 16.277], [-3.59, -0.04, 16.372], [-1.115, 1.346, 16.384], [-0.228, -0.197, 18.392], [-2.717, -1.604, 18.382], [-5.185, -3.116, 18.3], [-5.267, -0.18, 18.374], [-0.229, 2.752, 18.378], [-2.748, 1.307, 18.432], [-2.723, 4.194, 18.432], [-5.283, 2.696, 18.431], [-0.238, 5.598, 18.418], [-1.872, 2.648, 20.476], [-4.351, 1.202, 20.473], [-6.838, -0.242, 20.461], [-6.89, 2.658, 20.515], [-1.854, 5.566, 20.508], [-4.379, 4.088, 20.492], [-4.387, -1.642, 20.531], [-6.858, -3.062, 20.528], [-1.885, -0.186, 20.562], [-3.504, 5.472, 22.578], [-5.995, 4.045, 22.581], [-1.013, 6.922, 22.609], [-1.044, 1.165, 22.633], [-3.479, -0.256, 22.631], [-6.006, -1.718, 22.587], [-6.02, 1.186, 22.639], [-1.007, 4.08, 22.635], [-3.525, 2.637, 22.701]]}, "structure_relaxed_in_r2scan": {"lattice_angstrom": [[0.0, 8.633, 0.0], [-7.476, -4.317, 0.0], [2.373, 1.232, 40.452]], "species": ["V", "V", "Pd", "Pd", "Pd", "V", "Pd", "Pd", "Pd", "Ga", "Pd", "Pd", "Pd", "Pd", "Pd", "V", "V", "V", "Ga", "Ga", "V", "O", "O", "O", "O", "O", "O", "O", "O", "O", "Ga", "Ga", "Ga", "Ga", "Ga", "Ga", "O", "O", "O", "O", "O", "O", "O", "O", "O", "Ga", "Ga", "Ga", "Ga", "Ga", "Ga", "O", "O", "O", "O", "O", "O", "O", "O", "O", "Ga", "Ga", "Ga", "Ga", "Ga", "Ga", "O", "O", "O", "O", "O", "O", "O", "O", "O", "Ga", "Ga", "Ga", "Ga", "Ga", "Ga", "O", "O", "O", "O", "O", "O", "O", "O", "O", "Ga", "Ga", "Ga", "Ga", "Ga", "Ga", "O", "O", "O", "O", "O", "O", "O", "O", "O", "Ga", "Ga", "Ga", "Ga", "Ga", "Ga", "O", "O", "O", "O", "O", "O", "O", "O", "O", "Ga", "Ga", "Ga", "Ga", "Ga", "Ga", "O", "O", "O", "O", "O", "O", "O", "O", "O", "Ga", "Ga", "Ga", "Ga", "Ga", "Ga", "O", "O", "O", "O", "O", "O", "O", "O", "O", "Ga", "Ga", "Ga", "Ga", "Ga", "Ga", "O", "O", "O", "O", "O", "O", "O", "O", "O", "Ga", "Ga", "Ga", "Ga", "Ga", "Ga", "O", "O", "O", "O", "O", "O", "O", "O", "Ga", "Ga", "O", "Ga", "V", "V", "V", "Pd", "Pd", "Pd", "Pd", "Pd", "V", "Pd", "Pd", "Pd", "Pd", "Pd", "V", "V", "V", "Pd", "Pd", "Pd", "Pd", "Pd", "V", "V", "V", "Pd", "Pd", "Pd", "Pd", "Pd", "Pd", "V", "V", "V", "Pd", "Pd", "Pd", "Pd", "Pd", "Pd", "V", "V", "V", "Pd", "Pd", "Pd"], "cartesian_positions_angstrom": [[-4.812, 2.862, -15.86], [-0.125, 5.577, -15.846], [-7.457, -1.561, -15.864], [-2.437, 1.373, -15.884], [-4.94, -0.16, -15.786], [-2.497, 4.303, -15.733], [-5.008, 5.725, -15.707], [-2.505, 7.222, -15.719], [-7.464, 4.255, -15.74], [-6.618, 2.824, -13.824], [-6.779, 0.047, -13.74], [-4.154, 1.502, -13.754], [-1.703, 2.923, -13.744], [-4.257, 4.263, -13.634], [-1.619, 5.855, -13.639], [-4.119, -1.624, -13.562], [-6.657, -2.882, -13.645], [-1.667, 0.069, -13.639], [-5.119, 0.178, -11.901], [-2.453, 4.341, -11.809], [-7.481, 4.267, -11.805], [-6.603, -2.796, -11.623], [-1.798, 0.144, -11.651], [-4.193, -1.521, -11.641], [-6.575, 2.844, -11.146], [-4.202, 4.278, -11.104], [-1.728, 5.948, -11.041], [-4.217, 1.54, -11.056], [-1.578, 2.895, -11.042], [-6.755, -0.048, -11.073], [-5.025, -2.834, -10.43], [-2.508, 1.434, -10.354], [-7.482, 1.456, -10.251], [-4.966, 2.902, -9.915], [-2.467, 7.082, -9.727], [-0.069, 2.966, -9.883], [-3.233, 0.025, -9.07], [-5.762, -1.57, -9.08], [-5.77, 4.46, -9.001], [-0.934, 1.396, -9.049], [-0.767, 7.102, -8.904], [-3.504, 5.748, -8.93], [-5.956, 1.48, -8.89], [-3.269, 2.714, -8.874], [-0.769, 4.456, -8.859], [-4.987, -0.002, -8.18], [-7.462, 4.334, -8.118], [-2.512, 4.292, -8.105], [-4.993, -2.893, -7.574], [-2.49, 1.461, -7.525], [-7.466, 1.435, -7.485], [-4.239, -1.313, -6.758], [-6.716, -2.999, -6.73], [-1.527, 0.021, -6.723], [-4.014, 4.32, -6.706], [-4.22, 1.283, -6.721], [-6.486, -0.018, -6.708], [-6.722, 3.017, -6.683], [-1.741, 5.636, -6.687], [-1.726, 2.998, -6.688], [0.007, 2.872, -5.886], [-2.506, -1.427, -5.901], [-4.974, 2.867, -5.899], [-4.987, -0.005, -5.318], [-7.471, -4.323, -5.288], [-2.491, 4.327, -5.288], [-3.253, -0.131, -4.484], [-0.753, 1.561, -4.474], [-3.468, 2.878, -4.476], [-5.738, 4.189, -4.47], [-3.255, 5.89, -4.475], [-5.96, -1.44, -4.477], [-0.756, 4.187, -4.468], [-5.739, 1.563, -4.481], [-0.982, 7.199, -4.47], [-2.492, 1.439, -3.657], [-4.984, -2.878, -3.657], [0.0, 5.755, -3.657], [0.0, 2.878, -3.064], [-2.492, -1.439, -3.064], [-4.984, 2.878, -3.064], [-6.72, 0.128, -2.24], [-1.736, 2.75, -2.24], [-6.498, -2.878, -2.24], [-1.736, 0.128, -2.24], [-4.228, -1.567, -2.24], [-1.513, 5.755, -2.24], [-4.228, 4.445, -2.24], [-6.72, 2.75, -2.24], [-4.005, 1.439, -2.24], [-4.984, 0.0, -1.417], [-7.476, -4.316, -1.417], [-2.492, 4.316, -1.417], [-2.492, 1.439, -0.823], [-4.984, 5.755, -0.823], [-7.476, 1.439, -0.823], [-0.757, 1.311, 0.0], [-5.741, -1.311, 0.0], [-0.979, 4.316, 0.0], [-3.249, 5.627, 0.0], [-0.757, 7.322, 0.0], [-3.471, 0.0, 0.0], [-5.741, 1.311, 0.0], [-3.249, 3.006, 0.0], [-5.963, 4.316, 0.0], [0.0, 2.878, 0.823], [-2.492, -1.439, 0.823], [-4.984, 2.878, 0.823], [-4.984, 0.0, 1.417], [-7.476, -4.316, 1.417], [-2.492, 4.316, 1.417], [-4.228, 1.567, 2.24], [-6.72, -0.128, 2.24], [-4.005, -1.439, 2.24], [-6.72, -2.75, 2.24], [-1.736, -0.128, 2.24], [-6.498, 2.878, 2.24], [-1.736, 5.884, 2.24], [-4.228, 4.188, 2.24], [-1.513, 2.878, 2.24], [-2.492, 1.439, 3.064], [-4.984, -2.878, 3.064], [0.0, 5.755, 3.064], [0.0, 2.878, 3.657], [-2.492, -1.439, 3.657], [-4.984, 2.878, 3.657], [-5.745, -1.563, 4.475], [-3.257, 0.131, 4.483], [-5.959, 1.429, 4.486], [-0.754, 7.066, 4.475], [-5.743, 4.438, 4.467], [-0.986, 1.442, 4.477], [-3.248, 2.744, 4.491], [-0.757, 4.436, 4.486], [-3.466, 5.752, 4.472], [-4.985, -0.01, 5.326], [-7.48, -4.312, 5.282], [-2.491, 4.316, 5.314], [-2.508, 1.431, 5.893], [-4.976, -2.88, 5.878], [0.0, 5.745, 5.892], [-6.71, -3.032, 6.671], [-3.994, 4.309, 6.683], [-1.54, -0.025, 6.692], [-4.252, -1.308, 6.71], [-1.724, 5.601, 6.713], [-6.705, 2.969, 6.726], [-6.512, 0.004, 6.754], [-4.254, 1.311, 6.757], [-1.732, 2.993, 6.755], [-2.523, 7.159, 7.528], [-7.452, -1.481, 7.532], [-4.955, 2.914, 7.533], [-7.481, 4.242, 8.088], [-2.458, 4.298, 8.17], [-5.07, 0.028, 8.199], [-3.298, 5.852, 8.856], [-0.711, 1.529, 8.848], [-5.755, 4.127, 8.9], [-1.056, 7.216, 8.926], [-6.022, -1.452, 8.957], [-3.329, -0.122, 8.962], [-3.516, 2.821, 8.946], [-0.738, 4.204, 9.079], [-5.797, 1.455, 9.25], [-2.403, 1.406, 9.524], [-5.012, 5.695, 9.691], [-0.185, 5.863, 9.95], [-7.465, -1.424, 10.43], [-2.694, -1.433, 10.412], [-5.139, 2.831, 10.486], [-1.869, 2.686, 10.972], [-4.404, -1.664, 11.048], [-6.649, -3.004, 11.091], [-1.893, 0.162, 11.133], [-1.717, 5.767, 11.123], [-4.292, 4.361, 11.17], [-6.852, 2.765, 11.194], [-7.117, -0.316, 11.982], [-2.517, 4.341, 12.056], [-0.193, -0.104, 12.061], [-4.413, 1.697, 12.214], [-5.168, -2.75, 12.377], [-2.624, 1.632, 12.343], [-7.224, -0.22, 13.723], [-4.516, 1.553, 14.108], [-7.075, -2.942, 14.041], [-1.968, 5.775, 14.102], [-6.96, 2.782, 14.057], [-1.984, -0.075, 14.078], [-4.54, -1.223, 14.137], [-1.998, 2.829, 14.237], [-4.462, 4.422, 14.279], [-6.102, 1.269, 16.1], [-1.1, 4.259, 16.175], [-3.618, 2.746, 16.203], [-6.184, -1.525, 16.237], [-3.496, 5.851, 16.226], [-6.247, 4.1, 16.187], [-1.04, 7.072, 16.234], [-3.586, -0.027, 16.315], [-1.123, 1.379, 16.308], [-0.235, -0.163, 18.335], [-2.683, -1.566, 18.325], [-5.198, -3.08, 18.219], [-5.244, -0.168, 18.292], [-0.234, 2.77, 18.31], [-2.734, 1.344, 18.361], [-2.76, 4.261, 18.373], [-5.287, 2.743, 18.355], [-0.246, 5.65, 18.354], [-1.853, 2.684, 20.4], [-4.334, 1.225, 20.39], [-6.809, -0.214, 20.373], [-6.887, 2.681, 20.449], [-1.808, 5.62, 20.443], [-4.376, 4.114, 20.419], [-4.378, -1.598, 20.474], [-6.861, -3.005, 20.481], [-1.886, -0.126, 20.514], [-3.442, 5.491, 22.5], [-5.953, 4.053, 22.508], [-0.976, 6.977, 22.554], [-1.021, 1.22, 22.571], [-3.465, -0.206, 22.564], [-5.953, -1.674, 22.52], [-6.008, 1.227, 22.566], [-0.982, 4.148, 22.553], [-3.503, 2.673, 22.649]]}}], "notes_on_the_results": {"notes": ["in cell 2 one or more of the contact's atoms have at least four O neighbours, as in their oxide, which the mixed layer's thickness can miss; the barrier is that of this reacted interface", "in 1 of its 3 cells the two crystals have mixed, so the interface isn't abrupt: the barrier there is that of the mixed layer found, and not of the contact's own crystal and face, and the interface energy includes the heat of that reaction, as far as this thin cell and short search let it go", "the search could add or remove atoms at the chemical potentials given, as if from a reservoir, and the interface energy includes what that gained; had the two crystals been their only source, with pure elements left over, the same cells would give 1.58 J/m², or less if those elements reacted in turn"]}, "run_times": ["structure search with the learned potential PET-MAD, 3 runs (209 to 229 atoms): 921 to 1,061 s each on 16 vCPUs (AMD EPYC).", "r²SCAN relaxation in our DFT code, 3 runs (209 to 229 atoms): 537 to 1,023 s each on 16 vCPUs (AMD EPYC, Intel Xeon).", "r²SCAN single point in our DFT code (209 atoms): 2,048 s on 16 vCPUs (Intel Xeon).", "r²SCAN single point in our DFT code (209 atoms): 385 s on 16 vCPUs (AMD EPYC).", "r²SCAN single point in our DFT code (229 atoms): 242 s on 60 vCPUs (AMD EPYC)."]}